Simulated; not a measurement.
{"formula": "Rb2FeF5", "space_group": "Pnma", "property": "band gap", "method": {"name": "HSE06, without phonons or spin–orbit coupling", "program": "dft", "known_error": "In our tests on 44 magnetic insulators of 3d metals, HSE06 missed the measured gap, mostly an edge of absorption, by 0.7 eV on average, and was usually too wide."}, "notes": ["Excitations within a partly filled d shell can absorb light far below this gap.", "Coordinates of k are in the reciprocal axes of the conventional cell.", "The remaining notes are on the crystal's structure and ground state.", "r²SCAN+U can choose the wrong magnetic order, or give one to a crystal that really has none."], "structure": {"cell": {"a": 7.529, "b": 5.816, "c": 12}, "sites": [["Rb", "4c", 0.0146, 0.25, 0.2231], ["Rb", "4c", 0.3452, 0.25, 0.9156], ["Fe", "4c", 0.336, 0.25, 0.564], ["F", "4a", 0, 0, 0], ["F", "4c", 0.2179, 0.25, 0.4207], ["F", "4c", 0.486, 0.25, 0.691], ["F", "8d", 0.1886, 0.0106, 0.6183]], "relaxed_in": "r²SCAN+U (U = 2.5 eV on Fe)", "starting_structure": "a measured one from the Crystallography Open Database"}, "values": {"band_gap_eV": 5.21, "gap_type": "indirect", "valence_top_at": "zone-boundary point k = (0, 0.5, 0.5)", "conduction_bottom_at": "zone-boundary point k = (0.5, 0, 0)", "least_direct_gap_eV": 5.24, "least_direct_gap_at": "zone-boundary point k = (0.5, 0, 0)", "sizes_of_the_largest_moments_within_atomic_spheres_μB": {"Fe": 4.06, "F": 0.12}}, "measured": ["Measured: ordered moment 3.5 μB (for Fe, extrapolated to 0 K).", "Measured: ordered moment 3.4 μB (for Fe, extrapolated to low temperature, non-collinear, neutron diffraction)."], "ground_state": {"method": "r²SCAN+U", "program": "dft", "energy_above_hull_meV_per_atom": 0, "band_gap_eV": 3.87, "magnetic_order": "antiferromagnetic"}, "run_times": {"this_property": ["HSE06 single point with band energies (32 atoms, 18 k-points, bands at 7 k-points, spin-polarised): 4.6 min on 16 vCPUs (AMD EPYC)."]}}